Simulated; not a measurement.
{"subject": "Diffusion of one Ru adatom on Ag(111) under 1.5% of biaxial tension", "series": ["Adatoms on Ag(111) under 1.5% of biaxial tension, in which the adatom changes", "Ru adatoms on Ag(111), under strain, in which the biaxial strain changes"], "substrate": "The cell has Ag₆₄ and one adatom, in 11.70 × 11.70 Å at 60°, and is 22.6 Å high. It was cut from the fcc crystal (a = 4.077 Å in r²SCAN+rVV10), with close-packed rows along x, and its lowest 32 atoms are held. The clean slab was relaxed in each semilocal method, also from one random shake, which found nothing lower by over 0.02 eV. No other reconstruction was tried, whatever the real face does.", "method": {"r²SCAN+rVV10": "Plane-wave PAW in the DFT code, with a cutoff of 450 eV (the middle of a smooth one), 3 × 3 k-points centred on Γ, Gaussian smearing of 0.15 eV extrapolated to zero, and a dipole correction. Spin is collinear, with a free moment. Each site and saddle is converged to 0.03 eV/Å on DFT's own forces, and each saddle's DFT curvature along its path is negative or nearly zero, unless a doubt says otherwise. Forces had an SCF tolerance of 1e-6 eV an atom, which is looser than the default. Each energy had the default, and the program's search for lower electronic states.", "PBEsol": "Converged in the same way at its own lattice constant (-0.6%), with a cutoff of 420 eV. Its points began at r²SCAN+rVV10's, and it had no search of its own for other sites or paths.", "RPBE": "Converged in the same way at its own lattice constant (+3.3%), with a cutoff of 420 eV. Its points began at r²SCAN+rVV10's, and it had no search of its own for other sites or paths.", "search": "The learned potential PET-MAD-S v1.6.0 and then PET-OMat-S v1.0.0, corrected to this case's 11 r²SCAN+rVV10 points, proposed the structures. From 6 unlike places it found 2 sites and traced 1 path between sites, and 4 exchanges with one surface atom, of which DFT followed the lowest if it came within about 0.6 eV of the hops. Every energy here is DFT's, but which sites a saddle joins, and the stability of each point in other directions, rest on that corrected potential. An exchange that DFT didn't follow can still end far below the adatom's lowest site.", "left_out": "The energies have no zero-point or thermal part, and no spin–orbit coupling. The cell is neutral, and the surface has no defects but those named."}, "known_errors": ["No measurement on a strained, capped, alloyed or partly covered metal was compared. Against 87 measured barriers on flat faces, mostly of metals, r²SCAN+rVV10's median error is 26% (0.08 eV), more often too high than too low, which misses our mark of 20%. Between cases that share an adatom or a substrate and differ by over 0.1 eV, it has the right order in 169 of 186 pairs, with a mean error of 47% of the mean difference. The measurements have errors too, and those of different laboratories sometimes differ severalfold. On the 67 that all three have, the median errors are 25% in r²SCAN+rVV10, 26% in PBEsol and 19% in RPBE.", "Against 26 measured adsorption energies of metal atoms, nearly all on metals, r²SCAN+rVV10's median error is 26% (0.53 eV; always guessing the measured median gives 15%), and it binds too strongly in 21. That misses our mark of 10%.", "A harder search from other starts, begun on another potential, was made for 24 random cases of this sort. It changed none of 31 barriers by over 0.03 eV, and 2 more had a value in only one of the searches. Rearranged structures are only met by chance, and it met one over 0.1 eV below the usual search's lowest in 1 of those cases. In one its lowest site was 1.6 eV (20%) higher.", "In 15 random cases on flat metals, two more layers with a finer k-mesh and more vacuum changed barriers by a mean of 0.01 eV (2% of their mean size) and at most 0.03 eV, and adsorption energies by a mean of 0.04 eV (1% or less of their mean size) and at most 0.14 eV. In 1 case the larger cell gave no barrier. In one more the two cells' lowest sites were unlike structures, 2.8 eV apart.", "In 11 random cases on flat metals, a wider cell changed barriers by a mean of 0.01 eV (3% of their mean size) and at most 0.07 eV, and adsorption energies by a mean of 0.04 eV (1% of their mean size) and at most 0.11 eV. In one more the two cells' lowest sites were unlike structures, 1.1 eV apart."], "meanings": "An adsorption energy is from the clean slab and the free atom, and is negative where the atom binds. A barrier for hopping is the highest saddle on the lowest route that was found from the adatom's lowest site to a copy of it, less that site's energy. A structure counts as rearranged, and not as a site, if an atom of the slab has left its place, or if the adatom lies over 2 Å below where it would touch the slab from above (by covalent radii).", "energies_eV": {"barrier for hopping, in the easiest direction": {"r²SCAN+rVV10": 0.043, "PBEsol": 0.036, "RPBE": 0.019}, "adsorption energy": {"r²SCAN+rVV10": -2.697, "PBEsol": -3.045, "RPBE": -1.976}}, "agreement_between_methods": ["The barrier for hopping spans 0.024 eV among these 3 methods, or 73% of their mean size.", "The adsorption energy spans 1.069 eV among these 3 methods, or 42% of their mean size.", "They agree on the sign of each energy that more than one of them gives."], "rates_per_second": {"about": "At 25, 100, 250 and 400 °C, for crossing one copy of that saddle from the site that its barrier counts from, by transition-state theory with no tunnelling or recrossing. Every method takes r²SCAN+rVV10's prefactors, which treat the adatom alone, on a held slab, as a quantum harmonic oscillator. The prefactors haven't been checked against measurements, and an error of 0.1 eV in a barrier changes a rate 49-fold at 25 °C and 5.6-fold at 400 °C.", "hopping, in the easiest direction": {"prefactor": "1.7e12, 1.7e12, 1.7e12, 1.7e12 (from vibrations of 2.3, 2.3 and 4.0 THz at the site, and 3.1 and 4.1 THz across the saddle)", "note": "The barrier is under 3 kT from 25 °C in r²SCAN+rVV10, PBEsol and RPBE. The motion is then no longer by separate hops, and the rate is only a scale.", "r²SCAN+rVV10": "3.1e11, 4.4e11, 6.4e11, 8.0e11", "PBEsol": "4.1e11, 5.5e11, 7.5e11, 9.0e11", "RPBE": "8.0e11, 9.3e11, 1.1e12, 1.2e12", "fastest_over_slowest": "2.5, 2.1, 1.7, 1.5"}}, "routes_in_r²SCAN+rVV10": {"barrier for hopping, in the easiest direction": "Routes of this height span the whole plane. On the corrected potential one of them has 2 moves, of 1.7 and 1.7 Å, and advances by (-1.5, -2.5) Å."}, "sites_and_saddles_in_r²SCAN+rVV10": {"lowest site": {"place": "an fcc hollow (above no atom of the second layer)", "nearest_neighbours_A": "3 Ag at 2.68", "height_over_the_clean_slab's_outermost_atom_A": 1.98, "most_displaced_atom_of_the_slab": "Ag, by 0.09 Å", "adatom's_Bader_charge_e": 0.16, "adatom's_Hirshfeld_moment_muB": 2.89, "cell's_moment_muB": 3.01, "change_in_the_work_function_eV": -0.28, "atoms_around_the_adatom_A": "Ru 0.00 0.00 0.00; Ag 0.00 1.78 -2.00; Ag -1.54 -0.89 -2.00; Ag 1.54 -0.89 -2.00; Ag 0.00 -3.36 -1.94; Ag 2.91 1.68 -1.94; Ag -2.91 1.68 -1.94"}, "saddle of the hop": {"energy_over_the_lowest_site_eV": 0.043, "place": "0.2 Å from a bridge", "nearest_neighbours_A": "2 Ag at 2.62, 1 Ag at 2.88", "height_over_the_clean_slab's_outermost_atom_A": 1.94, "most_displaced_atom_of_the_slab": "Ag, by 0.19 Å", "adatom's_Bader_charge_e": 0.15, "adatom's_Hirshfeld_moment_muB": 2.83, "cell's_moment_muB": 2.95, "change_in_the_work_function_eV": -0.27, "adatom's_rough_share_of_the_motion_along_the_path": 0.85, "atoms_around_the_adatom_A": "Ru 0.00 0.00 0.00; Ag 1.63 0.25 -2.04; Ag -1.63 0.25 -2.04; Ag 0.00 -2.22 -1.83; Ag 0.00 2.65 -1.83; Ag 2.95 -2.31 -1.93; Ag -2.95 -2.31 -1.93"}, "other site 1": {"energy_over_the_lowest_site_eV": 0.016, "place": "an hcp hollow (above an atom of the second layer)", "nearest_neighbours_A": "3 Ag at 2.68", "height_over_the_clean_slab's_outermost_atom_A": 1.99, "most_displaced_atom_of_the_slab": "Ag, by 0.09 Å", "adatom's_Bader_charge_e": 0.16, "adatom's_Hirshfeld_moment_muB": 2.9, "cell's_moment_muB": 3.01, "change_in_the_work_function_eV": -0.28, "atoms_around_the_adatom_A": "Ru 0.00 0.00 0.00; Ag -1.53 0.89 -2.01; Ag 1.54 0.89 -2.01; Ag 0.00 -1.78 -2.01; Ag 0.00 3.37 -1.97; Ag -2.91 -1.69 -1.97; Ag 2.92 -1.69 -1.97"}}, "clean_surface": {"work_function_eV": {"r²SCAN+rVV10": 4.48, "PBEsol": 4.55, "RPBE": 4.19}, "top_layer's_d_band_centre_from_the_Fermi_level_eV": {"r²SCAN+rVV10": {"Ag": -4.4}}}, "free_atom": {"moment_muB": {"r²SCAN+rVV10": 4.0, "PBEsol": 4.0, "RPBE": 4.0}}, "run_times": ["r²SCAN+rVV10 relaxation of a bulk metal in the DFT code (1 atoms): 8 s on 8 vCPUs (AMD EPYC).", "r²SCAN+rVV10 relaxation of a clean slab (64 atoms): 350 s on 16 vCPUs (AMD EPYC).", "search for sites and paths on the learned potential PET-MAD-S v1.6.0 (65 atoms): 316 s on 8 vCPUs (AMD EPYC).", "r²SCAN+rVV10 single points that steer the search in the DFT code, 3 runs (65 atoms): 16 to 22 s each on one H100.", "search for sites and paths on the learned potential PET-OMat-S v1.0.0, corrected to the DFT points so far, 3 runs (65 atoms): 83 to 120 s each on 8 vCPUs (AMD EPYC, Intel Xeon).", "r²SCAN+rVV10 points that settle a minimum, and its search for lower states, in the DFT code, 2 runs (65 atoms): 36 to 46 s each on one H100.", "r²SCAN+rVV10 points that settle a saddle, and its search for lower states, in the DFT code (65 atoms): 57 s on one H100.", "r²SCAN+rVV10 single point of a clean slab, with the search for lower states, in the DFT code (64 atoms): 531 s on 16 vCPUs (Intel Xeon 6975P-C).", "r²SCAN+rVV10 states of a free atom in the DFT code (1 atoms): 40 s on 8 vCPUs (AMD EPYC).", "r²SCAN+rVV10 single points for the adatom's vibrations in the DFT code, 2 runs (65 atoms): 38 to 55 s each on one H100.", "PBEsol relaxation of a bulk metal in the DFT code (1 atoms): 8 s on 8 vCPUs (AMD EPYC).", "PBEsol relaxation of a clean slab, 2 runs (64 atoms): 33 to 220 s each on 16 vCPUs (AMD EPYC, AMD EPYC 9755).", "PBEsol single point of a clean slab, with the search for lower states, in the DFT code (64 atoms): 341 s on 16 vCPUs (AMD EPYC 9755).", "PBEsol states of a free atom in the DFT code (1 atoms): 14 s on 8 vCPUs (AMD EPYC).", "PBEsol points that settle a minimum, and its search for lower states, in the DFT code, 2 runs (65 atoms): 29 to 36 s each on one H100.", "PBEsol points that settle a saddle, and its search for lower states, in the DFT code (65 atoms): 44 s on one H100.", "RPBE relaxation of a bulk metal in the DFT code (1 atoms): 8 s on 8 vCPUs (AMD EPYC).", "RPBE relaxation of a clean slab, 2 runs (64 atoms): 32 to 329 s each on 16 vCPUs (AMD EPYC, Intel Xeon 6975P-C).", "RPBE single point of a clean slab, with the search for lower states, in the DFT code (64 atoms): 416 s on 16 vCPUs (Intel Xeon).", "RPBE states of a free atom in the DFT code (1 atoms): 16 s on 8 vCPUs (AMD EPYC).", "RPBE points that settle a minimum, and its search for lower states, in the DFT code, 2 runs (65 atoms): 29 to 50 s each on one H100.", "RPBE points that settle a saddle, and its search for lower states, in the DFT code (65 atoms): 42 s on one H100."]}